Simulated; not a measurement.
{"formula": "AgSe2Cl", "space_group": "P2_1/c", "property": "spin–orbit splittings at the band edges", "method": {"name": "r²SCAN with spin–orbit coupling", "program": "dft", "known_error": "In our tests on 11 semiconductors with no atom heavier than tellurium, r²SCAN's split-off energies were typically 5% under the measured ones (in Carrier and Wei, arXiv:cond-mat/0403409), while its gaps are usually too narrow, and its spin splittings have had only one test against measurement (Sakano et al., arXiv:1205.3005)."}, "notes": ["The bands, and so the gap, were made self-consistent with spin–orbit coupling, with no atom moved.", "The crystal has an inversion, which with time reversal keeps every level twofold, so no band's spins are split.", "Coordinates of k are in the reciprocal axes of the conventional cell.", "The remaining notes are on the crystal's structure and ground state.", "r²SCAN+rVV10 puts Cu's and Ag's filled d levels too high, so such a compound's gap is typically 0.6 to 1.1 eV too narrow, and can close."], "caution": "The crystal's structure or ground state is in some doubt; see the notes after the results.", "structure": {"cell": {"a": 8.386, "b": 4.308, "c": 12.564, "beta": 118.94}, "sites": [["Ag", "4e", 0.1881, 0.0445, 0.2599], ["Se", "4e", 0.3004, 0.0089, 0.6536], ["Se", "4e", 0.4658, 0.6498, 0.3541], ["Cl", "4e", 0.1152, 0.1633, 0.9068]], "relaxed_in": "r²SCAN+rVV10", "starting_structure": "a guess, made by putting other elements into another crystal's structure, and relaxing or resizing it with learned potentials"}, "values": {"r²SCAN_gap_without_the_coupling_eV": 1.65, "r²SCAN_gap_with_the_coupling_eV": 1.61, "valence_top_at": "near k = (0.5, 0.08, 0)", "conduction_bottom_at": "zone-boundary point k = (0.5, 0, 0)", "valence_spin_splitting_meV": 0, "valence_spin_splitting_coefficient_α_eV_Å": 0, "conduction_spin_splitting_meV": 0, "conduction_spin_splitting_coefficient_α_eV_Å": 0}, "ground_state": {"method": "r²SCAN+rVV10", "program": "dft", "energy_above_hull_meV_per_atom": 24, "magnetic_order": "none"}, "notes_on_the_results": {"notes": ["Without the coupling, neither edge is a threefold level that lies clear of the other bands, so no split-off energy is given.", "The remaining notes are on the crystal's structure and ground state.", "The crystal's relaxation moved far from the starting structure."]}, "run_times": {"this_property": ["r²SCAN single point (16 atoms, 24 k-points): 18 s on 4 vCPUs (Intel Xeon).", "r²SCAN single point (16 atoms, 100 k-points): 9 s on 16 vCPUs (Intel Xeon).", "r²SCAN single point with band energies, 3 runs (16 atoms, 24 k-points): from 14 s (bands at 47 k-points) to 17 s (bands at 41 k-points) on 16 vCPUs (Intel Xeon), summing to 48 s.", "r²SCAN single point with band energies (16 atoms, 24 k-points, bands at 24 k-points): 29 s on 4 vCPUs (Intel Xeon).", "r²SCAN+SOC single point with band energies (16 atoms, 24 k-points, with a search for the band edges over many further k-points): 16 s on 16 vCPUs (AMD EPYC).", "Together these used 23 vCPU-minutes."]}}